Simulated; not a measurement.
{"formula": "LuWO4Cl", "space_group": "C2/m", "property": "refractive index and optical absorption", "method": {"name": "r²SCAN by independent particles, moved to HSE06's gap, without excitons, local fields, phonons or spin–orbit coupling", "program": "dft", "known_error": "In our tests on 54 crystals with direct gaps over 1.2 eV, it missed the refractive index measured below the gap by 3% on average, while Abbe numbers were about a quarter too high, and absorption near the edge was often only half the measured."}, "notes": ["If p, d or f levels of W form a band edge, spin–orbit coupling mixes them, which can brighten a weak or forbidden transition, though not one that parity forbids, and can shrink the spread between polarisations.", "r²SCAN puts lutetium's filled 4f level too high, so it may form the valence top here or mix into it, where a real crystal's doesn't.", "The onsets share the error of HSE06's gap. In our tests on 35 oxides of early transition metals to which it gave over 4 eV, HSE06's gap was always wider than the measured one, mostly an edge of absorption, by 1.0 eV on average.", "Coordinates of k are in the reciprocal axes of the conventional cell.", "The remaining notes are on the crystal's structure and ground state.", "In a wide-gap oxide of Ti, V, Nb, Ta, Mo or W, the gap in r²SCAN is typically 0 to 15% below the measured edge of absorption, by our tests."], "caution": "The crystal's structure or ground state is in some doubt; see the notes after the results.", "values": {"refractive_index_at_long_wavelengths": 1.92, "electronic_permittivity": 3.69, "refractive_index_at_589_nm": 1.96, "refractive_index_at_589_nm_by_polarisation": {"along b": 1.9, "at 11° from c": 1.98, "at 29° from a": 1.99}, "birefringence_at_long_wavelengths": 0.088, "birefringence_at_589_nm": 0.095, "abbe_number": 36, "onset_of_direct_absorption_at_1_per_μm_eV": 5.14, "onset_above_band_gap_eV": 0.62, "onset_of_direct_absorption_at_10_per_μm_eV": 5.82, "direct_absorption_at_589_nm_per_μm": 0, "efficiency_of_an_ideal_solar_cell_0.5_μm_thick_by_direct_absorption_percent": 0.0}, "structure": {"cell": {"a": 10.138, "b": 7.152, "c": 6.802, "beta": 108.02}, "sites": [["Lu", "4i", 0.2224, 0, 0.1152], ["W", "4i", 0.3633, 0, 0.7336], ["O", "4i", 0.2976, 0, 0.4628], ["O", "4i", 0.4532, 0, 0.1903], ["O", "8j", 0.2019, 0.306, 0.1578], ["Cl", "4i", 0.0104, 0, 0.7668]], "relaxed_in": "r²SCAN", "starting_structure": "a calculated one from the Open Quantum Materials Database"}, "ground_state": {"method": "r²SCAN", "program": "dft", "energy_above_hull_meV_per_atom": 5, "magnetic_order": "none"}, "notes_on_the_results": {"notes": ["Every transition is moved up by 0.92 eV, which makes the least direct gap 4.89 eV, as in HSE06. The band gap in HSE06 is 4.52 eV, and without phonons nothing is absorbed between the two.", "The transition across r²SCAN's least direct gap, at a point near k = (0.01, 0, 0.08), is forbidden or nearly so: its Kane energy 2|p|²/m is under 0.01 eV. The first transition at that point whose mean Kane energy is 1 eV or more lies 1.34 eV higher.", "Some polarisation reaches 1 per μm at 5.04 eV, and at 5.21 eV all of them do, a spread of 0.18 eV. The first polarisation lies at 50° from c and the last at 18° from c, 68° apart.", "Up to 12 eV, the mean ε₂, smoothed by 0.1 eV, has peaks of 4.3 at 6.8 eV, 5.0 at 8.6 eV and 4.8 at 10.9 eV.", "The remaining notes are on the crystal's structure and ground state.", "The crystal lies 5 meV per atom above another structure of this formula, one from the Materials Project in space group P-1."]}, "run_times": {"this_property": ["HSE06 single point with band energies (14 atoms, 3×3×3 k-mesh, bands at 7 k-points): 21 s on 16 vCPUs (Intel Xeon).", "r²SCAN single point with independent-particle optics (14 atoms, 72 k-points, 138 bands, k·p interpolation between the k-points): 44 s on 4 vCPUs (AMD EPYC).", "r²SCAN single point with independent-particle optics (14 atoms, 72 k-points, 1 k-point for the optics, 47 empty bands): 16 s on 4 vCPUs (AMD EPYC).", "Together these used 9.6 vCPU-minutes."]}}